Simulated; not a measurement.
{"formula": "Ti7TaC8", "space_group": "Fm-3m", "property": "dilute substitutional solute", "of": {"solute": "Zr"}, "method": {"name": "r²SCAN supercell, relaxed in a fixed cell and corrected for its strain", "program": "dft", "known_error": "In pure non-magnetic metals, plain r²SCAN missed 22 measured heats of solution by 0.13 eV on average and up to 0.5, 32 changes of volume by 0.6 Å³ and up to 3.8, with transition metals' the worst, and 18 bindings with a vacancy by 0.07 eV and up to 0.2, and all three heats at saturation were 0.3 to 0.7 eV too high; no compound was checked."}, "notes": ["One atom of Zr took the place of one of Ta or Ti or C in a supercell of 96 atoms that repeats every 10.6 Å, and the atoms were relaxed in the fixed cell. Each of five unlike sites was calculated.", "No site between the atoms was calculated. Each relaxation kept its starting symmetry, so a lower form with less would have been missed. Zero-point motion and the entropy of vibrations are left out.", "An element's sites are numbered in the order in which the structure lists them.", "The values leave out spin–orbit coupling."], "structure": {"cell": {"a": 8.693}, "sites": [["Ti", "4a", 0, 0, 0], ["Ti", "24d", 0, 0.25, 0.25], ["Ta", "4b", 0.5, 0.5, 0.5], ["C", "8c", 0.25, 0.25, 0.25], ["C", "24e", 0.2489, 0, 0]], "relaxed_in": "r²SCAN", "starting_structure": "an ordered model of a disordered alloy, made by putting other elements into a structure from the Materials Project or the Crystallography Open Database and relaxing it with the learned potential PET-OMat"}, "values": {"replaces": "Ta", "heat_of_solution_from_its_element_eV": -1.44, "chemical_potential_of_the_replaced_atom_for_that_heat_from_its_element_eV": -1.95, "heat_of_solution_at_saturation_eV": 0.56, "change_of_volume_Å3_per_solute_atom": 4.0}, "ground_state": {"method": "r²SCAN", "program": "dft", "energy_above_hull_meV_per_atom": 0, "magnetic_order": "none"}, "notes_on_the_results": {"notes": ["Its heat of solution on Ta is −1.44 eV, counted from ω-Zr (space group P6/mmm, lower in r²SCAN than its usual form), so dissolving it gives off heat. That is for the growth of the host that favours the solute most, with a chemical potential, counted from the element at 0 K, of −1.95 eV for Ta, in equilibrium with elemental C and solid TiC from the Materials Project. It would be −1.40 eV on Ti2, −1.37 eV on Ti1, 6.92 eV on C1 and 6.96 eV on C2, in the growth that favours each. So those differences aren't site preferences. In a growth in which the host is poorest in Ta, the Zr prefers the site of Ta to that of Ti2 by 0.06 eV. In a growth in which the host is poorest in Ti, the Zr prefers the site of Ti2 to that of Ta by 0.05 eV. In a growth in which the host is poorest in C, the Zr prefers the site of Ti2 to that of Ta by 0.05 eV. At saturation the heat on Ta is 0.56 eV, with chemical potentials, counted from the elements at 0 K, of −1.07 eV for Zr and −1.02 eV for Ta, in equilibrium with solid TiC from the Materials Project and solid ZrC from the Materials Project. The higher that is, the less dissolves.", "Relaxing moves the nearest atoms: 6 C by 0.05 Å outwards on average. By the cell's stress and the host's bulk modulus, each atom of Zr would swell the crystal by 4.0 Å³, or 39% of a mean atom's volume. The Zr has next to no moment."]}, "run_times": {"this_property": ["Choice of a supercell: 1 s on 16 vCPUs (AMD EPYC).", "r²SCAN single point (16 atoms, 960 k-points): 2.0 min on 4 vCPUs (AMD EPYC 9R45).", "r²SCAN single point, 12 runs: from 51 s (16 atoms, 960 k-points) to 7.2 min (96 atoms, 3×3×3 k-mesh, spin-polarised) on 16 vCPUs (AMD EPYC), summing to 36 min.", "r²SCAN relaxation in a fixed cell, 10 runs (96 atoms, 3×3×3 k-mesh): from 38 s (4 steps) to 4.8 min (11 steps) on 16 vCPUs (AMD EPYC), summing to 19 min.", "Together these used 15 vCPU-hours.", "Its runs, timed or not, include those on the perfect crystal, but not any shared ones behind its elements' energies and its competing phases."]}}